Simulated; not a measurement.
{"formula": "SrAg2VS4", "space_group": "I222", "property": "electric field gradients and quadrupole couplings", "method": {"name": "r²SCAN", "program": "dft", "known_error": "In our tests on 74 crystals, none a known magnet or with a U, 83 quadrupole couplings lay typically 10% from the measured ones, but small ones can be far off, and in four salts with nearly degenerate d orbitals Fe's Mössbauer splittings were mostly 1.6 to 3 times too large."}, "notes": ["The gradients are for atoms at rest. Vzz is the tensor's principal value of largest size. A coupling is the size of eQVzz/h, for the isotope's tabulated quadrupole moment Q (Stone, IAEA, INDC(NDS)-0833, 2021).", "The gradients are those of the magnetic state, whose order, uneven filling of the orbitals or slight distortion can give a site a gradient or an asymmetry that the structure's symmetry forbids. Where it makes a site's atoms differ, the largest is given. An NQR line leaves out the hyperfine field of that order, which would split it.", "The remaining notes are on the crystal's structure and ground state.", "Without a U, r²SCAN can turn an insulating sulfide or selenide with moments into a metal, as r²SCAN did GaV₄S₈ in our tests, though most such metals had no gap in HSE06 either.", "r²SCAN can give a metal moments that are too large, or that the real one lacks, and can choose the wrong order."], "caution": "Some of these results are doubtful; see the notes after them.", "values": {"sites": {"Ag": {"Vzz_1e21_V_per_m2": 10.7, "asymmetry": 0.89}, "Sr": {"Vzz_1e21_V_per_m2": -2.87, "asymmetry": 0.29, "isotope": "87Sr", "quadrupole_coupling_size_MHz": 21.1, "highest_NQR_line_MHz": 3.5}, "V": {"Vzz_1e21_V_per_m2": 2.49, "asymmetry": 0.29, "Vzz_axis": "along b", "isotope": "51V", "quadrupole_coupling_size_MHz": 3.12, "highest_NQR_line_MHz": 0.664}, "S": {"Vzz_1e21_V_per_m2": 5.16, "asymmetry": 0.49, "isotope": "33S", "quadrupole_coupling_size_MHz": 8.66, "highest_NQR_line_MHz": 4.5}}}, "structure": {"cell": {"a": 6.669, "b": 6.941, "c": 7.666}, "sites": [["Ag", "4i", 0, 0, 0.3054], ["Sr", "2b", 0.5, 0, 0], ["V", "2d", 0, 0.5, 0], ["S", "8k", 0.1875, 0.3057, 0.8346]], "relaxed_in": "r²SCAN", "starting_structure": "a calculated one from the Alexandria database"}, "ground_state": {"method": "r²SCAN", "program": "dft", "energy_above_hull_meV_per_atom": 50, "magnetic_order": "ferromagnetic"}, "notes_on_the_results": {"notes": ["By Löwdin's projections, V's d orbitals hold 3.64 electrons, and dxy + dx²−y² − (dxz + dyz)/2 − dz² is +0.26, with z along the axis of Vzz. These counts move charge from anions to cations, so they compare only between sites with like neighbours, and to about 0.03 electron. A positive imbalance makes Vzz more positive, but uneven p orbitals, which aren't counted, often outweigh it.", "At Ag, Sr and S, a coarser mesh of k-points may change the gradient by up to a quarter, or by 0.04 × 10²¹ V/m² where it is small.", "Where the asymmetry is near 1, Vzz's sign and axis say little.", "The remaining notes are on the crystal's structure and ground state.", "The crystal's relaxation began in space group I-42m with 8 atoms in the primitive cell, and didn't keep that symmetry.", "The ground state's Fermi level lies about 0.5 eV below a gap of about 0.4 eV, with 1 hole between them for every 8 atoms."]}, "run_times": {"this_property": ["r²SCAN single point with electric field gradients, 2 runs (32 atoms, spin-polarised): 2.8 min (72 k-points) and 6.5 min (192 k-points) on 16 vCPUs (AMD EPYC).", "r²SCAN single point (32 atoms, 128 k-points, spin-polarised): 4.4 min on 16 vCPUs (AMD EPYC).", "Together these used 3.6 vCPU-hours."]}}